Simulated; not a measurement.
{"series": "Pt on Ga's site in different crystals", "what_changes": "the host, in order of its band gap", "about": "These values are gathered from the members' own records, and the series may have further members that aren't given here. A pair of members is compared in the methods that have both. The methods disagree on it if two put it in opposite orders, each by more than any stated margin, and it's otherwise too close to tell if one is within that margin. Signs are counted likewise. A percentage is null where the mean size is within the margin. Agreement between methods doesn't show that they're right.", "quantities": [{"quantity": "the donor level, at which it stops being positive, in eV below the conduction-band bottom", "methods_and_checks": ["Each member is one guest atom in a supercell at one k-point, corrected for the cell's size, and usually by a larger cell in r²SCAN, which in narrow gaps has four. With VASP its structures were searched for in PBEsol and relaxed in r²SCAN, with rVV10 where that is named. The hybrids HSE06 and DD-RSH-CAM, in our DFT code, start mainly from those and from each other's, and r²SCAN's levels are set against HSE06's band edges, so the three aren't independent. Spin–orbit coupling is left out. Where an element has several sites, members may be on different ones. A value that isn't settled is left out, and the members' own records have further doubts. On 104 measured levels r²SCAN was 14% of the gap off on average, which passed our mark. It missed on 3d metals on a site and in Ge. On 105 measured levels HSE06 was 13% of the gap off on average, which passed our mark. It missed on 3d metals on a site, on interstitials and in Ge. On 98 measured levels DD-RSH-CAM was 16% of the gap off on average, which passed our mark. It missed on 3d metals on a site, on interstitials, in Ge, on single acceptors, on interstitial hydrogen and on 3d metals. The tests of the method as it's run here weren't blind: the calculation, and our rules for which values count, were refined after results on those cases had been seen, though nothing was fitted to them. In earlier blind tests against measurement, all three passed our mark on hydrogen and missed it on single donors, and r²SCAN passed it on 3d metals and missed it on single acceptors. A level in the gap is never negative, so the tally of signs says nothing here."], "members": [{"member": "GaSb (F-43m)", "note": "None is counted, though there may be one, in each method."}, {"member": "GaAlSb2 (P-4m2)", "note": "None is counted, though there may be one, in r²SCAN+rVV10.", "HSE06": 0.98, "DD-RSH-CAM": 1.02}, {"member": "GaAs (F-43m)", "note": "It isn't settled in r²SCAN.", "HSE06": 1.06, "DD-RSH-CAM": 1.23}, {"member": "Ga7AlAs8 (F-43m)", "note": "None is counted, though there may be one, in r²SCAN.", "HSE06": 1.16, "DD-RSH-CAM": 1.34}, {"member": "Ga3AlAs4 (P-43m)", "r²SCAN": 1.33, "HSE06": 1.38, "DD-RSH-CAM": 1.56}, {"member": "GaAlAs2 (P-4m2)", "r²SCAN": 1.4, "HSE06": 1.51, "DD-RSH-CAM": 1.63}, {"member": "ZnInGaO4 (R3m)", "note": "It has no larger supercell.", "r²SCAN": 1.89, "HSE06": 2.05, "DD-RSH-CAM": 2.56}, {"member": "GaP (F-43m)", "r²SCAN": 1.7, "HSE06": 1.77, "DD-RSH-CAM": 1.74}, {"member": "Ga3AlP4 (P-43m)", "r²SCAN": 1.68, "HSE06": 1.76, "DD-RSH-CAM": 1.74}, {"member": "GaAl3P4 (P-43m)", "r²SCAN": 1.66, "HSE06": 1.71, "DD-RSH-CAM": 1.79}, {"member": "GaN (P6_3mc)", "r²SCAN": 2.06, "HSE06": 2.24, "DD-RSH-CAM": 2.46}, {"member": "Ga2O3 (C2/m)", "note": "It isn't settled in r²SCAN.", "HSE06": 0.68, "DD-RSH-CAM": 1.38}, {"member": "Ga2O3 (R-3c)", "note": "It isn't settled in r²SCAN.", "HSE06": 0.79, "DD-RSH-CAM": 1.39}, {"member": "GaAl7N8 (Cm)", "r²SCAN": 3.52, "HSE06": 3.71, "DD-RSH-CAM": 4.1}], "agreement": {"margin": 0.05, "all methods": {"on_each_member's_sign": {"agree": 13, "disagree": 0}, "on_each_pair's_order": {"agree": 67, "disagree": 5, "too_close_to_tell": 6}}, "DD-RSH-CAM against HSE06": {"on_each_member's_sign": {"agree": 13, "disagree": 0}, "on_each_pair's_order": {"agree": 67, "disagree": 5, "too_close_to_tell": 6}, "mean_difference": 0.242, "mean_absolute_difference_as_percent_of_the_mean_size": 15.6, "mean_absolute_difference_in_changes_between_members_as_percent_of_their_mean_size": 31.5}, "r²SCAN against HSE06": {"on_each_member's_sign": {"agree": 8, "disagree": 0}, "on_each_pair's_order": {"agree": 25, "disagree": 0, "too_close_to_tell": 3}, "mean_difference": -0.111, "mean_absolute_difference_as_percent_of_the_mean_size": 5.5, "mean_absolute_difference_in_changes_between_members_as_percent_of_their_mean_size": 9.2}}}, {"quantity": "the acceptor level, at which it turns negative, in eV above the valence-band top", "methods_and_checks": ["Each member is one guest atom in a supercell at one k-point, corrected for the cell's size, and usually by a larger cell in r²SCAN, which in narrow gaps has four. With VASP its structures were searched for in PBEsol and relaxed in r²SCAN, with rVV10 where that is named. The hybrids HSE06 and DD-RSH-CAM, in our DFT code, start mainly from those and from each other's, and r²SCAN's levels are set against HSE06's band edges, so the three aren't independent. Spin–orbit coupling is left out. Where an element has several sites, members may be on different ones. A value that isn't settled is left out, and the members' own records have further doubts. On 104 measured levels r²SCAN was 14% of the gap off on average, which passed our mark. It missed on 3d metals on a site and in Ge. On 105 measured levels HSE06 was 13% of the gap off on average, which passed our mark. It missed on 3d metals on a site, on interstitials and in Ge. On 98 measured levels DD-RSH-CAM was 16% of the gap off on average, which passed our mark. It missed on 3d metals on a site, on interstitials, in Ge, on single acceptors, on interstitial hydrogen and on 3d metals. The tests of the method as it's run here weren't blind: the calculation, and our rules for which values count, were refined after results on those cases had been seen, though nothing was fitted to them. In earlier blind tests against measurement, all three passed our mark on hydrogen and missed it on single donors, and r²SCAN passed it on 3d metals and missed it on single acceptors. A level in the gap is never negative, so the tally of signs says nothing here."], "members": [{"member": "GaSb (F-43m)", "r²SCAN+rVV10": 0.23, "HSE06": 0.33, "DD-RSH-CAM": 0.34}, {"member": "GaAlSb2 (P-4m2)", "r²SCAN+rVV10": 0.58, "HSE06": 0.47, "DD-RSH-CAM": 0.49}, {"member": "GaAs (F-43m)", "r²SCAN": 0.76, "HSE06": 0.7, "DD-RSH-CAM": 0.74}, {"member": "Ga7AlAs8 (F-43m)", "r²SCAN": 0.82, "HSE06": 0.78, "DD-RSH-CAM": 0.81}, {"member": "Ga3AlAs4 (P-43m)", "r²SCAN": 0.81, "HSE06": 0.8, "DD-RSH-CAM": 0.83}, {"member": "GaAlAs2 (P-4m2)", "r²SCAN": 0.88, "HSE06": 0.82, "DD-RSH-CAM": 0.86}, {"member": "ZnInGaO4 (R3m)", "note": "It has no larger supercell.", "r²SCAN": 2.14, "HSE06": 2.11, "DD-RSH-CAM": 3.15}, {"member": "GaP (F-43m)", "r²SCAN": 0.91, "HSE06": 0.83, "DD-RSH-CAM": 0.88}, {"member": "Ga3AlP4 (P-43m)", "r²SCAN": 1.17, "HSE06": 1.14, "DD-RSH-CAM": 1.19}, {"member": "GaAl3P4 (P-43m)", "r²SCAN": 1.38, "HSE06": 1.28, "DD-RSH-CAM": 1.38}, {"member": "GaN (P6_3mc)", "r²SCAN": 2.46, "HSE06": 2.38, "DD-RSH-CAM": 2.78}, {"member": "Ga2O3 (C2/m)", "note": "None is counted, though there may be one, in r²SCAN.", "HSE06": 4.03, "DD-RSH-CAM": 5.03}, {"member": "Ga2O3 (R-3c)", "note": "None is counted, though there may be one, in r²SCAN.", "HSE06": 4.52, "DD-RSH-CAM": 5.33}, {"member": "GaAl7N8 (Cm)", "r²SCAN": 2.99, "HSE06": 2.8, "DD-RSH-CAM": 3.35}], "agreement": {"margin": 0.05, "all methods": {"on_each_member's_sign": {"agree": 14, "disagree": 0}, "on_each_pair's_order": {"agree": 83, "disagree": 1, "too_close_to_tell": 7}}, "DD-RSH-CAM against HSE06": {"on_each_member's_sign": {"agree": 14, "disagree": 0}, "on_each_pair's_order": {"agree": 84, "disagree": 1, "too_close_to_tell": 6}, "mean_difference": 0.298, "mean_absolute_difference_as_percent_of_the_mean_size": 18.1, "mean_absolute_difference_in_changes_between_members_as_percent_of_their_mean_size": 27.9}, "r²SCAN against HSE06": {"on_each_member's_sign": {"agree": 10, "disagree": 0}, "on_each_pair's_order": {"agree": 38, "disagree": 0, "too_close_to_tell": 7}, "mean_difference": 0.068, "mean_absolute_difference_as_percent_of_the_mean_size": 5.0, "mean_absolute_difference_in_changes_between_members_as_percent_of_their_mean_size": 6.5}, "r²SCAN+rVV10 against HSE06": {"on_each_member's_sign": {"agree": 2, "disagree": 0}, "on_each_pair's_order": {"agree": 1, "disagree": 0}, "mean_difference": 0.005, "mean_absolute_difference_as_percent_of_the_mean_size": 26.2, "mean_absolute_difference_in_changes_between_members_as_percent_of_their_mean_size": 150.0}}}, {"quantity": "formation energy from the elements at 0 K, with the Fermi level in mid-gap, in eV", "methods_and_checks": ["The guest comes from its element at 0 K, and any atom that it replaces returns to its own, so no compound limits their chemical potentials. The Fermi level is in the middle of HSE06's gap, and each method has its own lowest charge there. The elements have r²SCAN's structures and magnetic orders in each method, but for weak moments and moves worth under 0.05 eV, and any change that r²SCAN found in a larger supercell is added in each. Unless it's noted otherwise, the r²SCAN and rev-vdW-DF2 values are VASP's, shifted by our DFT code's difference from it on single points in r²SCAN. The HSE06 value comes from the same code and supercells as its levels, with no dispersion forces. The rev-vdW-DF2 value comes from single points in VASP on r²SCAN's structures and spins, at each charge within 0.5 eV of the lowest in r²SCAN. HSE06's and rev-vdW-DF2's formation energies haven't been checked against measurements."], "members": [{"member": "GaSb (F-43m)", "note": "HSE06's value rests on elemental Pt, and a hybrid is poorly suited to a metal with partly filled d bands.", "r²SCAN+rVV10": 1.06, "HSE06": 0.93, "rev-vdW-DF2": 0.84}, {"member": "GaAlSb2 (P-4m2)", "note": "The charge in mid-gap is 0 in r²SCAN+rVV10, −1 in HSE06, 0 in rev-vdW-DF2. HSE06's value rests on elemental Pt, and a hybrid is poorly suited to a metal with partly filled d bands.", "r²SCAN+rVV10": 1.49, "HSE06": 1.31, "rev-vdW-DF2": 1.3}, {"member": "GaAs (F-43m)", "note": "HSE06's value rests on elemental Pt, and a hybrid is poorly suited to a metal with partly filled d bands.", "r²SCAN": 1.9, "HSE06": 1.9, "rev-vdW-DF2": 1.68}, {"member": "Ga7AlAs8 (F-43m)", "note": "HSE06's value rests on elemental Pt, and a hybrid is poorly suited to a metal with partly filled d bands.", "r²SCAN": 1.9, "HSE06": 1.91, "rev-vdW-DF2": 1.67}, {"member": "Ga3AlAs4 (P-43m)", "note": "The charge in mid-gap is −1 in r²SCAN, −1 in HSE06, 0 in rev-vdW-DF2. HSE06's value rests on elemental Pt, and a hybrid is poorly suited to a metal with partly filled d bands.", "r²SCAN": 2.04, "HSE06": 1.94, "rev-vdW-DF2": 1.9}, {"member": "GaAlAs2 (P-4m2)", "note": "The charge in mid-gap is −1 in r²SCAN, −1 in HSE06, 0 in rev-vdW-DF2. HSE06's value rests on elemental Pt, and a hybrid is poorly suited to a metal with partly filled d bands.", "r²SCAN": 2.16, "HSE06": 2.02, "rev-vdW-DF2": 2.01}, {"member": "ZnInGaO4 (R3m)", "note": "HSE06's value rests on elemental Pt, and a hybrid is poorly suited to a metal with partly filled d bands. It has no larger supercell.", "r²SCAN": 5.7, "HSE06": 5.56, "rev-vdW-DF2": 5.63}, {"member": "GaP (F-43m)", "note": "HSE06's value rests on elemental Pt, and a hybrid is poorly suited to a metal with partly filled d bands.", "r²SCAN": 1.55, "HSE06": 1.53, "rev-vdW-DF2": 1.51}, {"member": "Ga3AlP4 (P-43m)", "note": "The charge in mid-gap is 0 in r²SCAN, −1 in HSE06, −1 in rev-vdW-DF2. HSE06's value rests on elemental Pt, and a hybrid is poorly suited to a metal with partly filled d bands.", "r²SCAN": 1.94, "HSE06": 1.9, "rev-vdW-DF2": 1.93}, {"member": "GaAl3P4 (P-43m)", "note": "HSE06's value rests on elemental Pt, and a hybrid is poorly suited to a metal with partly filled d bands.", "r²SCAN": 2.1, "HSE06": 2.07, "rev-vdW-DF2": 2.13}, {"member": "GaN (P6_3mc)", "note": "HSE06's value rests on elemental Pt, and a hybrid is poorly suited to a metal with partly filled d bands.", "r²SCAN": 5.67, "HSE06": 5.64, "rev-vdW-DF2": 5.68}, {"member": "Ga2O3 (C2/m)", "note": "HSE06's value rests on elemental Pt, and a hybrid is poorly suited to a metal with partly filled d bands.", "r²SCAN": 3.69, "HSE06": 3.54, "rev-vdW-DF2": 3.52}, {"member": "Ga2O3 (R-3c)", "note": "HSE06's value rests on elemental Pt, and a hybrid is poorly suited to a metal with partly filled d bands.", "r²SCAN": 3.93, "HSE06": 3.81, "rev-vdW-DF2": 3.77}, {"member": "GaAl7N8 (Cm)", "note": "HSE06's value rests on elemental Pt, and a hybrid is poorly suited to a metal with partly filled d bands.", "r²SCAN": 5.87, "HSE06": 5.79, "rev-vdW-DF2": 5.82}], "agreement": {"margin": 0.1, "all methods": {"on_each_member's_sign": {"agree": 14, "disagree": 0}, "on_each_pair's_order": {"agree": 80, "disagree": 0, "too_close_to_tell": 11}}, "rev-vdW-DF2 against HSE06": {"on_each_member's_sign": {"agree": 14, "disagree": 0}, "on_each_pair's_order": {"agree": 81, "disagree": 0, "too_close_to_tell": 10}, "mean_difference": -0.0329, "mean_absolute_difference_as_percent_of_the_mean_size": 2.3, "mean_absolute_difference_in_changes_between_members_as_percent_of_their_mean_size": 5.4}, "r²SCAN against HSE06": {"on_each_member's_sign": {"agree": 12, "disagree": 0}, "on_each_pair's_order": {"agree": 56, "disagree": 0, "too_close_to_tell": 10}, "mean_difference": 0.07, "mean_absolute_difference_as_percent_of_the_mean_size": 2.3, "mean_absolute_difference_in_changes_between_members_as_percent_of_their_mean_size": 3.8}, "r²SCAN+rVV10 against HSE06": {"on_each_member's_sign": {"agree": 2, "disagree": 0}, "on_each_pair's_order": {"agree": 1, "disagree": 0}, "mean_difference": 0.155, "mean_absolute_difference_as_percent_of_the_mean_size": 13.8, "mean_absolute_difference_in_changes_between_members_as_percent_of_their_mean_size": 13.2}}}]}